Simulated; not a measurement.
{"formula": "LiNdGeO4", "space_group": "Pbcn", "property": "Bader charges", "method": {"name": "r²SCAN, with Bader's analysis of the density", "program": "our DFT code", "known_error": "In our tests on ten compounds of lanthanides with 4f in the core, our DFT code's charge on the lanthanide was 0.03 to 0.08 e higher than VASP's, and no other element's differed by more."}, "notes": ["Sites are numbered by element in the order of the structure's list, and are given only where an element's atoms differ by 0.05 e or more.", "A Bader charge is not an oxidation state: in a salt it's usually smaller, and in an alloy it also counts how the atoms share the space.", "Our own script averages the atoms' charges, and gives any maximum of the density on a bond between two like atoms of a non-metal or metalloid to those atoms.", "The remaining notes are on the crystal's structure and ground state.", "Nd is calculated as trivalent, with its 4f electrons held in the core, so their moment and levels are left out. Its PAW file is pslibrary's, regenerated with an added f projector that was set by agreement with VASP.", "The gap in r²SCAN is usually too narrow, but the 4f levels that are left out, above all Pr's and Tb's, can really lie inside a wide gap, and make the real one narrower still."], "structure": {"cell": {"a": 5.105, "b": 11.95, "c": 5.403}, "sites": [["Li", "4c", 0, 0.2334, 0.25], ["Nd", "4c", 0, 0.887, 0.25], ["Ge", "4c", 0, 0.611, 0.25], ["O", "8d", 0.1755, 0.2973, 0.5473], ["O", "8d", 0.2506, 0.0431, 0.4136]], "relaxed_in": "r²SCAN", "starting_structure": "a measured one from the Crystallography Open Database"}, "values": {"mean_charges_e": {"Li": 0.89, "Nd": 2.25, "Ge": 2.44, "O": -1.4}, "charges_of_unlike_sites_e": {"O1": -1.43, "O2": -1.36}, "mean_basin_volumes_Å3": {"Li": 3.0, "Nd": 16.0, "Ge": 7.3, "O": 14.0}}, "ground_state": {"method": "r²SCAN", "program": "our DFT code", "energy_above_hull_meV_per_atom": 0, "magnetic_order_without_4f_moments": "none"}, "run_times": {"this_property": ["Our DFT code, r²SCAN single point with Bader charges (28 atoms, 120 k-points): 18 s on 16 vCPUs (AMD EPYC)."]}}